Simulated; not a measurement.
{"formula": "V4O5F7", "space_group": "P1", "property": "band gap", "method": {"name": "HSE06, without phonons or spin–orbit coupling", "program": "dft", "known_error": "In our tests on seven magnetic oxides of Ti or V, HSE06's gap was 0.9 to 2.2 eV wider than the measured one."}, "notes": ["Whether the gap is direct is judged in the zone of the magnetic cell, which is twice as large as the crystal's primitive cell and folds its bands.", "Excitations within a partly filled d shell can absorb light far below this gap.", "The remaining notes are on the crystal's structure and ground state.", "r²SCAN+U can choose the wrong magnetic order, or give one to a crystal that really has none.", "A U can give moments to a compound with one d electron that really has none, as it does the metal SrVO₃, and VO₂, whose ions really pair."], "structure": {"cell": {"a": 5.102, "b": 5.274, "c": 8.933, "alpha": 73.21, "beta": 89.77, "gamma": 61.08}, "sites": [["V", "1a", 0, 0, 0], ["V", "1a", 0.204, 0.5709, 0.7536], ["V", "1a", 0.5057, 0.0669, 0.4999], ["V", "1a", 0.7806, 0.517, 0.2591], ["O", "1a", 0.132, 0.2862, 0.3465], ["O", "1a", 0.1993, 0.8127, 0.8826], ["O", "1a", 0.621, 0.3055, 0.4121], ["O", "1a", 0.8428, 0.7996, 0.0864], ["O", "1a", 0.8479, 0.7929, 0.6689], ["F", "1a", 0.1609, 0.3019, 0.9322], ["F", "1a", 0.2918, 0.2708, 0.6457], ["F", "1a", 0.3179, 0.8217, 0.168], ["F", "1a", 0.3551, 0.7748, 0.5921], ["F", "1a", 0.6671, 0.3003, 0.8419], ["F", "1a", 0.6976, 0.7981, 0.3767], ["F", "1a", 0.7659, 0.3118, 0.1206]], "relaxed_in": "r²SCAN+U (U = 1 eV on V)", "starting_structure": "a calculated one from the Materials Project"}, "values": {"band_gap_eV": 2.65, "gap_type": "direct", "least_direct_gap_eV": 2.65, "sizes_of_the_largest_moments_within_atomic_spheres_μB": {"V": 0.77, "O": 0.13}}, "ground_state": {"method": "r²SCAN+U", "program": "dft", "energy_above_hull_meV_per_atom": 5, "band_gap_eV": 1.13, "magnetic_order": "antiferromagnetic"}, "run_times": {"this_property": ["HSE06 single point (32 atoms, 16 k-points, spin-polarised): 62 s on 16 vCPUs (AMD EPYC)."]}}